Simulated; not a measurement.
{"formula": "CsCaNpBr6", "space_group": "P-31c", "property": "effective masses", "method": {"name": "r²SCAN+rVV10 without spin–orbit coupling or phonons, as the bare bands' conductivity masses, averaged over each edge's carriers at 300 K", "program": "The DFT code and BoltzTraP2 26.3.1"}, "notes": ["A carrier's mass is the harmonic mean over directions.", "The distance to the next band is the least at one k-point, among the states within 0.1 eV of the edge.", "The masses are averaged over magnetic domains.", "A density-of-states mass is that of one band with both spins which would hold as many carriers.", "The moments are held in their order, which a real crystal may have lost at 300 K. Another order, even of nearly the same energy, can halve or double a heavy mass.", "Values are capped at 50 mₑ. A heavier mass is only rough, and the interpolation's noise can make it far too light.", "In reality an actinide's 5f bands are much changed by spin–orbit coupling and by correlation, which are left out, so the figures for any edge that is made of them are only a rough guide.", "The remaining notes are on the crystal's structure and ground state.", "A partly filled 5f shell has several states in r²SCAN, and a calculation can end in one that is up to 0.1 eV per atom above the lowest, with another gap and another ranking of the magnetic orders.", "The ground state's moments on neptunium are the spins alone, without the orbital moments that spin–orbit coupling brings. The real moments on neptunium, and their order, may be quite different, or they may vanish.", "r²SCAN puts the filled 5f levels of neptunium too high and the empty ones too low, so the real gap may be much wider than r²SCAN's, as it was by 1.5 to 2 eV in our tests of three dioxides.", "With spin–orbit coupling a gap in r²SCAN+rVV10 is usually too narrow, so it needn't be nearer the real one than the gap without.", "r²SCAN+rVV10 can choose the wrong magnetic order, or give one to a crystal that really has none."], "caution": "Some of these results are doubtful; see the notes after them.", "values": {"electron_mass_mₑ": "over 50", "electron_masses_by_direction_mₑ": {"in the ab plane": "over 50", "along c": "over 50"}, "electron_density_of_states_mass_mₑ": 16, "effective_density_of_conduction_states_at_300_K_per_cm3": 1.6e+21, "conduction_bottom_at": "L", "distance_to_the_next_conduction_band_of_its_spin_eV": 0.0, "distance_to_the_conduction_bottom_of_the_other_spin_eV": 0.79, "hole_mass_mₑ": "over 50", "hole_masses_by_direction_mₑ": {"in the ab plane": 38, "along c": "over 50"}, "hole_density_of_states_mass_mₑ": 11, "effective_density_of_valence_states_at_300_K_per_cm3": 8.7e+20, "valence_top_at": "Γ", "distance_to_the_next_valence_band_of_its_spin_eV": 0.0, "distance_to_the_valence_top_of_the_other_spin_eV": 2.22}, "structure": {"cell": {"a": 7.587, "c": 14.769}, "sites": [["Cs", "2b", 0, 0, 0], ["Ca", "2c", "1/3", "2/3", 0.25], ["Np", "2d", "2/3", "1/3", 0.25], ["Br", "12i", -0.0014, 0.3864, 0.636]], "relaxed_in": "r²SCAN+rVV10", "starting_structure": "a calculated one from the Alexandria database"}, "ground_state": {"method": "r²SCAN+rVV10", "program": "dft", "energy_above_hull_meV_per_atom": 58, "magnetic_order": "ferromagnetic", "kind_of_order_is_decided_in_this_method": false}, "notes_on_the_results": {"notes": ["Electrons, whose edge lies at L: 96 mₑ in the ab plane and 1800 along c, with a harmonic mean of 140. Their density-of-states mass, that of one band with both spins which would hold as many carriers as all their valleys do, is 16.3 mₑ. At the edge's own wavevector, the next band of its spin lies 0.01 eV higher. Among the states within 0.1 eV of the edge, that vertical distance falls to zero. The other spin's edge lies about 0.79 eV higher.", "Holes, whose edge lies at Γ: 38.1 mₑ in the ab plane and 570 along c, with a harmonic mean of 55. Their density-of-states mass, that of one band with both spins which would hold as many carriers as all their valleys do, is 10.6 mₑ. At the edge's own wavevector, the next band of its spin lies 0.02 eV lower. Among the states within 0.1 eV of the edge, that vertical distance falls to zero. The other spin's edge lies about 2.22 eV lower.", "The gap of these bands, 1.92 eV, is well under HSE06's, 3.80, so their edges may be other states than the real ones, or have other shapes.", "The remaining notes are on the crystal's structure and ground state.", "The magnetic order is undecided, since the lowest states are too close to rank with confidence.", "A distortion to a lower symmetry strains the crystal by up to 1.0% and shifts atoms by up to 0.05 Å, which is averaged out in the structure that is given."], "on_the_method": {"known_error": "We have no test on magnets or on bands as narrow as its electrons' and holes', whose masses depend strongly on the functional, and whose real carriers often hop as small polarons."}}, "run_times": {"this_property": ["r²SCAN+rVV10 single point with band energies, 5 runs (18 atoms, 60 k-points, spin-polarised): from 66 s (bands at 45 k-points) to 8.0 min (bands at 320 k-points) on 16 vCPUs, summing to 17 min.", "BoltzTraP2, band interpolation and Boltzmann transport (18 atoms, 14 bands, 29 irreducible k-points): 3 s on 4 vCPUs (AMD EPYC).", "Together these used 4.5 vCPU-hours."]}}